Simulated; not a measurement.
{"formula": "MgIn2N2", "space_group": "R-3m", "property": "band gap under pressure", "method": {"name": "r²SCAN, from cells of slightly less and more volume with the shape and atoms relaxed, at 0 K", "program": "dft", "known_error": "In our tests of r²SCAN on nine mostly stiff crystals without moments, the gap's dE/d ln V was on average 1.0 eV from the measured one and its dE/dP 7 meV per GPa, though a soft crystal's error per GPa can be many times that."}, "values": {"gap_slope_with_pressure_meV_per_GPa": 43.5, "gap_slope_with_log_volume_eV": -4.99, "least_direct_gap_slope_with_log_volume_eV": -5.48, "hydrostatic_bulk_modulus_GPa": 115}, "structure": {"cell": {"a": 3.305, "c": 23.084}, "sites": [["Mg", "3a", 0, 0, 0], ["In", "6c", 0, 0, 0.4391], ["N", "6c", 0, 0, 0.2769]], "relaxed_in": "r²SCAN", "starting_structure": "a calculated one from the Alexandria database"}, "ground_state": {"method": "r²SCAN", "program": "dft", "energy_above_hull_meV_per_atom": 12, "band_gap_eV": 0.58, "magnetic_order": "none"}, "notes_on_the_results": {"notes": ["With 2% less and more volume (steps of 0.02 in ln V), and the shape and atoms relaxed, the pressure changes by +2.40 and −2.19 GPa, which is a bulk modulus of 115 GPa. Each 1% of volume changes a by 0.34% and c by 0.33%.", "The r²SCAN gap changes by +99 meV when squeezed and by −100 meV when stretched, so dE/d ln V is −4.99 eV and dE/dP is 43.5 meV per GPa.", "The least direct gap changes by +109 meV when squeezed and by −110 meV when stretched, so its dE/d ln V is −5.48 eV and its dE/dP is 47.8 meV per GPa.", "The remaining notes are on the crystal's structure and ground state.", "At its size, the gap in r²SCAN is typically 20 to 40% too narrow, by our tests, and can be under half the real one."]}, "run_times": {"this_property": ["r²SCAN relaxation in a fixed cell, 5 runs (5 atoms, 675 k-points): from 8 s (2 steps) to 12 s (4 steps) on 4 vCPUs (AMD EPYC), summing to 50 s.", "r²SCAN single point with band energies, 3 runs (5 atoms, 121 k-points, bands at 59 k-points): 5 s each on 4 vCPUs (AMD EPYC), summing to 15 s.", "Together these used 4.3 vCPU-minutes."]}}